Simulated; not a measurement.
{"formula": "NaEuVO4", "space_group": "Cmcm", "property": "lattice thermal conductivity", "of": {"temperature_K": 300}, "method": {"name": "harmonic phonons by finite displacements in r²SCAN", "program": "Our DFT code for the forces and phonopy 4.13 for the interpolation, with our own scripts for the force constants and sums", "known_error": "In our tests of r²SCAN, 11 of 136 crystals with a measured structure had an imaginary mode, and in 7 crystals whose lowest mode was at 20i to 73i cm⁻¹, VASP's lay within 9 cm⁻¹ of it."}, "notes": ["The electrons are smeared by 0.15 eV, which weakens any anomaly that comes from the Fermi surface.", "The k-points can move a metal's low modes far: in our tests a denser mesh raised one by half in one metal, and made a large imaginary one real in another.", "Wavevectors q are in the reciprocal axes of the conventional cell. After ≡ comes the shortest equivalent one.", "The remaining notes are on the crystal's structure and ground state.", "r²SCAN can make the volume of a compound of divalent Eu 5% too small.", "r²SCAN can choose the wrong magnetic order in a metal."], "caution": "The crystal's structure or ground state is in some doubt; see the notes after the results.", "structure": {"cell": {"a": 6.019, "b": 9.441, "c": 7.297}, "sites": [["Na", "4c", 0, 0.3242, 0.25], ["Eu", "4a", 0, 0, 0], ["V", "4c", 0, 0.6452, 0.25], ["O", "8f", 0, 0.2517, 0.5581], ["O", "8g", 0.2352, 0.5348, 0.25]], "relaxed_in": "r²SCAN", "starting_structure": "a calculated one from the Open Quantum Materials Database"}, "values": {"conductivity_W_per_m_K": null}, "ground_state": {"method": "r²SCAN", "program": "our DFT code", "energy_above_hull_meV_per_atom": 18, "magnetic_order": "ferromagnetic"}, "notes_on_the_results": {"notes": ["No conductivity was calculated, since the Boltzmann equation needs every phonon to be real.", "There are imaginary modes at 2 of the 6 wavevectors that were calculated. The lowest calculated mode is 26i cm⁻¹ at the zone-boundary point q = (1, 0, 0) ≡ (0, 1, 0). It has 45% of its kinetic energy on Eu, 31% on O and 17% on Na. O moves furthest. So in r²SCAN the crystal would distort at 0 K, but that functional can invent such a mode in a magnetic metal. In our test it gave a stable ferromagnet (hcp Co) a mode of about 250i cm⁻¹ in two codes, where PBEsol has a real one at 266 cm⁻¹.", "The remaining notes are on the crystal's structure and ground state.", "r²SCAN puts europium's filled 4f states too high, which often closes a gap, and then makes its magnetic order unreliable. In that functional the crystal's electrons nearly fill whole bands, so the real one may well be a semiconductor."]}, "run_times": {"this_property": ["Our DFT code, r²SCAN single point, 101 runs (spin-polarised): from 21 s (14 atoms, 256 k-points) to 6.8 min (28 atoms, 240 k-points) on 16 vCPUs, summing to 3.4 h.", "phonopy, phonon spectrum and thermal properties from given force constants (14 atoms): 2 s on 4 vCPUs (AMD EPYC).", "phonopy, phonon density of states from given force constants (14 atoms): 1 s on 4 vCPUs (AMD EPYC).", "Together these used 54 vCPU-hours."]}}